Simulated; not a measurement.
{"formula": "PrTaO4", "space_group": "P2_1/c", "property": "electric field gradients and quadrupole couplings", "method": {"name": "r²SCAN", "program": "our DFT code", "known_error": "In our tests on 74 crystals, 83 quadrupole couplings of various elements lay typically 10% from the measured ones, and within 25% four times in five, though small ones can be far off."}, "notes": ["The gradients are for atoms at rest. Vzz is the tensor's principal value of largest size. A coupling is the size of eQVzz/h, for the isotope's tabulated quadrupole moment Q (Stone, IAEA, INDC(NDS)-0833, 2021). A site's number counts its element's sites in the structure's order.", "Spin–orbit coupling is left out, which can move the gradients at and beside Ta. In our tests it moved some heavy elements' by next to nothing, and Bi's in Bi₂Se₃ by over half.", "Any hyperfine field from the 4f moments of Pr is left out.", "The remaining notes are on the crystal's structure and ground state.", "A real form can lie above another if it is made at high pressure or temperature. DFT can also misrank two forms, as r²SCAN puts rutile above anatase, and hcp Co above bcc.", "Pr is calculated as trivalent, with its 4f electrons held in the core, so their moment and levels are left out. Its PAW file is pslibrary's, regenerated with an added f projector that was set by agreement with VASP.", "Pr's filled 4f level can really lie above the anions' bands, and narrow the gap greatly.", "The gap in r²SCAN is usually too narrow, unless a real 4f level lies inside it.", "The ground state's values with spin–orbit coupling are our DFT code's without it, plus the changes that VASP finds in r²SCAN, since our DFT code can't add it with our PAW files that hold 4f electrons in the core."], "caution": "Some of these results are doubtful; see the notes after them.", "values": {"sites": {"Pr": {"Vzz_1e21_V_per_m2": null}, "Ta": {"Vzz_1e21_V_per_m2": 11.3, "asymmetry": 0.67, "isotope": "181Ta", "quadrupole_coupling_size_MHz": 864, "highest_NQR_line_MHz": 176}, "O1": {"Vzz_1e21_V_per_m2": -2.36, "asymmetry": 0.45, "Vzz_axis": "at 87° to its shortest bond (to Ta)", "isotope": "17O", "quadrupole_coupling_size_MHz": 1.46, "highest_NQR_line_MHz": 0.424}, "O2": {"Vzz_1e21_V_per_m2": 0.85, "asymmetry": 0.56, "Vzz_axis": "at 68° to its shortest bond (to Ta)", "isotope": "17O", "quadrupole_coupling_size_MHz": 0.525, "highest_NQR_line_MHz": 0.149}, "O3": {"Vzz_1e21_V_per_m2": 2.3, "asymmetry": 0.84, "Vzz_axis": "towards a neighbouring Ta", "isotope": "17O", "quadrupole_coupling_size_MHz": 1.43, "highest_NQR_line_MHz": 0.387}, "O4": {"Vzz_1e21_V_per_m2": 1.92, "asymmetry": 0.17, "Vzz_axis": "at 40° to its shortest bond (to Ta)", "isotope": "17O", "quadrupole_coupling_size_MHz": 1.19, "highest_NQR_line_MHz": 0.354}}}, "structure": {"cell": {"a": 7.638, "b": 5.536, "c": 7.766, "beta": 100.51}, "sites": [["Pr", "4e", 0.1544, 0.2236, 0.4008], ["Ta", "4e", 0.334, 0.7324, 0.195], ["O", "4e", 0.1176, 0.5161, 0.17], ["O", "4e", 0.1684, 0.5107, 0.6321], ["O", "4e", 0.3336, 0.6562, 0.9457], ["O", "4e", 0.443, 0.0896, 0.7946]], "relaxed_in": "r²SCAN", "starting_structure": "a calculated one from the Materials Project"}, "ground_state": {"method": "r²SCAN", "program": "our DFT code", "energy_above_hull_meV_per_atom": 14, "magnetic_order_without_4f_moments": "none"}, "notes_on_the_results": {"notes": ["In 10²¹ V/m², Vzz comes out as +15.9 (asymmetry 0.09) at Pr. That isn't given as a value, since the 4f electrons are frozen as a round shell, which leaves out their own gradient.", "By Löwdin's projections, O1's p orbital along the axis of Vzz holds 1.68 electrons, and the two across it 1.66 each on average; O3's p orbital along the axis of Vzz holds 1.63 electrons, and the two across it 1.68 each on average; O4's p orbital along the axis of Vzz holds 1.63 electrons, and the two across it 1.68 each on average. These counts move charge from anions to cations, so they compare only between sites with like neighbours, and to about 0.03 electron. In our tests an imbalance of under 0.2 electron followed the gradient poorly.", "Where the asymmetry is near 1, Vzz's sign and axis say little.", "The remaining notes are on the crystal's structure and ground state.", "The crystal lies 14 meV per atom above another structure of this formula, one built by analogy with a form of NdTaO₄, in space group P2/c."]}, "run_times": {"this_property": ["Our DFT code, r²SCAN single point with electric field gradients (24 atoms, 120 k-points): 12 s on 16 vCPUs (AMD EPYC).", "Our DFT code, r²SCAN single point (24 atoms, 120 k-points): 20 s on 16 vCPUs (AMD EPYC).", "Together these used 8.5 vCPU-minutes."]}}